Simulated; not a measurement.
{"formula": "Rb2CrVS4", "space_group": "C2/c", "property": "refractive index and optical absorption", "method": {"name": "r²SCAN+rVV10 by independent particles, moved to HSE06's gap, without excitons, local fields, phonons or spin–orbit coupling", "program": "dft", "known_error": "We have no test on magnets, and in our tests on 54 other crystals with direct gaps over 1.2 eV, it missed the refractive index measured below the gap by 3% on average."}, "notes": ["HSE06 can open a false gap in a magnetic chalcogenide, pnictide or intermetallic compound of V, Cr, Fe, Co or Ni that is really a metal, or make a real gap far too wide: in one of our tests three times the measured one.", "The onsets share the error of HSE06's gap. In our tests on 44 magnetic insulators of 3d metals, HSE06 missed the measured gap, mostly an edge of absorption, by 0.7 eV on average, and was usually too wide.", "The remaining notes are on the crystal's structure and ground state.", "Without a U, the gap in r²SCAN+rVV10 of a compound with moments on an open d shell can be several times too narrow.", "r²SCAN+rVV10 can choose the wrong magnetic order, or give one to a crystal that really has none."], "caution": "Some of these results are doubtful; see the notes after them.", "structure": {"cell": {"a": 13.205, "b": 5.644, "c": 13.317, "beta": 119.63}, "sites": [["Rb", "8f", 0.1737, 0.1472, 0.1018], ["Cr", "4e", 0, 0.8898, 0.25], ["V", "4e", 0, 0.3931, 0.25], ["S", "8f", 0.0528, 0.3602, 0.6509], ["S", "8f", 0.147, 0.1535, 0.3567]], "relaxed_in": "r²SCAN+rVV10", "starting_structure": "a calculated one from the Alexandria database"}, "values": {"refractive_index_at_long_wavelengths": 2.31, "electronic_permittivity": 5.34, "refractive_index_at_589_nm": 2.45, "refractive_index_at_589_nm_by_polarisation": {"at 4° from c": 2.04, "nearly perpendicular to the bc plane": 2.11, "along b": 3.08}, "birefringence_at_long_wavelengths": 0.564, "birefringence_at_589_nm": 1.043, "abbe_number": null, "onset_of_direct_absorption_at_1_per_μm_eV": 1.74, "onset_above_band_gap_eV": 0.02, "onset_of_direct_absorption_at_10_per_μm_eV": 1.84, "direct_absorption_at_589_nm_per_μm": 3.2, "efficiency_of_an_ideal_solar_cell_0.5_μm_thick_by_direct_absorption_percent": 27.0}, "ground_state": {"method": "r²SCAN+rVV10", "program": "dft", "energy_above_hull_meV_per_atom": 104, "magnetic_order": "antiferromagnetic"}, "notes_on_the_results": {"notes": ["Every transition is moved up by 1.16 eV, which makes the least direct gap 1.74 eV, as in HSE06. That is also its band gap, to within 0.02 eV.", "The transition across r²SCAN+rVV10's least direct gap is weak: its Kane energy 2|p|²/m is 0.01 eV, as a mean over polarisations. That is summed over the 2 transitions within about 0.03 eV of the lowest. The first transition at that point whose mean Kane energy is 1 eV or more lies 2.76 eV higher.", "The polarisations' onsets lie close together: their spread, from where one reaches 1 per μm to where all do, is 0.02 eV.", "Up to 9 eV, the mean ε₂, smoothed by 0.1 eV, has 6 peaks, of which the lowest in energy and the most prominent are 2.3 at 1.9 eV, 4.4 at 2.6 eV, 6.5 at 4.5 eV and 4.6 at 6.5 eV.", "Light of 589 nm lies above the direct gap, so the index there is the real part of a complex one, which we haven't tested and which can change fast with the wavelength. The mean index rises by 0.2635 from 656 to 486 nm, for an Abbe number of 5.5, which doesn't count, since the crystal absorbs at or near those wavelengths.", "Sunlight (AM1.5G) offers 22.0 mA/cm² above the band gap of 1.72 eV, of which a film 500 nm thick on a mirror, with no reflection at its front, absorbs 20.7. With only the radiative loss of a perfect absorber with that gap, a film's efficiency would be 27.0%. That is as uncertain as the absorption near the edge.", "The shift exceeds the gap that it corrects, so the strength of the absorption near the edge is uncertain. Where that absorption is strong, the index is uncertain too, even at long wavelengths. In a magnet one shift for all transitions is crude, and those within an ion's own shell, which colour many such crystals, are missing.", "The remaining notes are on the crystal's structure and ground state.", "The crystal's relaxation began in space group Fddd with 16 atoms in the primitive cell, and didn't keep that symmetry."]}, "run_times": {"this_property": ["HSE06 single point with band energies, 2 runs (32 atoms, 6 k-points, bands at 8 k-points, spin-polarised): 1.7 to 1.9 min each on 32 vCPUs (Intel Xeon).", "PBEsol+U single point, 2 runs (32 atoms, 4 k-points, spin-polarised): 25 to 29 s each on 4 vCPUs (Intel Xeon).", "PBEsol+U search for the lowest filling of the orbitals (32 atoms, 4 k-points, spin-polarised, light settings): 4.7 min on 4 vCPUs (Intel Xeon).", "r²SCAN+rVV10 single point with independent-particle optics (32 atoms, 60 k-points, 30-point k-mesh for the optics, 332 bands, k·p interpolation between the k-points, spin-polarised): 2.6 min on 16 vCPUs (Intel Xeon).", "r²SCAN+rVV10 single point with independent-particle optics (32 atoms, 60 k-points, 1 k-point for the optics, 89 empty bands, spin-polarised): 3.1 min on 16 vCPUs (Intel Xeon).", "Together these used 3.8 vCPU-hours."]}}